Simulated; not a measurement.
{"formula": "NdPO4", "space_group": "P2_1/c", "property": "the electronic and static permittivities, Born charges and optical vibrations at Γ", "method": {"name": "the dielectric response, starting from the crystal as relaxed in HSEsol", "program": "our DFT code", "run_in": "HSEsol", "as_run": ["Our DFT code calculated the response to a field and the vibrations at Γ by perturbation theory in HSEsol, for the relaxed crystal. The force constants come from a coarser k-mesh than usual, and are corrected by the change that r²SCAN shows between the two."], "by_quantity": ["birefringence: HSEsol, of the electrons alone, at long wavelengths; in size", "refractive index: HSEsol, of the electrons alone, at long wavelengths"], "in_general": "Perturbation theory gives the electronic permittivity and, except in most magnets, the Born charges. Where it can't take the ground state's functional, another stands in. Harmonic vibrations give the ions' part. Against measurements, r²SCAN's electronic permittivity was typically 5% off (HSE06's 2%), at worst 31% high or 66% low, and the top frequency 3%. Across 120 crystals, r²SCAN's static permittivity was typically 4% off below 20, and 21% above. Our DFT code gives the electrons' response and force constants. A repeat uses VASP. Our own scripts take slopes where runs give only forces or Berry phases, impose symmetry and sum rules, find the modes, and apply Gonze and Lee's formulas.", "caveats": ["Our PAW files hold the 4f electrons of Nd in the core, as those of a trivalent ion, so its 4f moments and levels are left out unless a method treats that shell by name."]}, "notes": ["Our DFT code calculated the response to a field and the vibrations at Γ by perturbation theory in HSEsol, for the relaxed crystal. The force constants come from a coarser k-mesh than usual, and are corrected by the change that r²SCAN shows between the two."], "structure": {"cell": {"a": 6.356, "b": 6.927, "c": 8.074, "beta": 126.1}, "sites": [["Nd", "4e", 0.1833, 0.157, 0.2823], ["P", "4e", 0.309, 0.662, 0.1967], ["O", "4e", 0.1162, 0.6677, 0.618], ["O", "4e", 0.19, 0.5042, 0.2501], ["O", "4e", 0.3366, 0.6042, 0.0272], ["O", "4e", 0.4133, 0.2126, 0.1247]], "relaxed_in": "HSEsol", "starting_structure": "a measured one from the Crystallography Open Database"}, "values": {"electronic_permittivity": 3.22, "static_permittivity": 10.4, "refractive_index": 1.794, "birefringence": 0.065, "lowest_optical_vibration_at_Γ_in_cm⁻¹": 90, "highest_vibration_at_Γ_without_the_longitudinal_shift_in_cm⁻¹": 1132, "highest_vibration_at_Γ_with_the_longitudinal_shift_in_cm⁻¹": 1211}, "notes_on_the_results": {"notes": ["Electronic permittivity ε∞, with the ions held: 3.14 along b, and from 3.14 to 3.37 in the plane of a and c, with a mean of 3.22. Well below the gap and above the vibrations, the mean gives a refractive index of 1.794, and the birefringence is 0.065.", "Born charges in e, as means over directions: Nd +4.07, P +3.62 (principal values +3.30, +3.41 and +4.14), O1 −1.94 (principal values −2.55, −1.75 and −1.52), O2 −1.93 (principal values −2.81, −1.90 and −1.08), O3 −1.93 (principal values −2.69, −1.84 and −1.25), O4 −1.89 (principal values −2.68, −1.94 and −1.05).", "Static permittivity, with the ions free and the cell held: 9.32 along b, and from 9.86 to 12.1 in the plane of a and c, with a mean of 10.4. Of the 7.21 that the ions add to the mean, 1.28 comes from the vibration at 212 cm⁻¹ (kinetic energy 52% O and 42% Nd), 0.99 from that at 188 cm⁻¹ (68% O and 22% Nd) and 0.92 from that at 165 cm⁻¹ (72% O and 18% Nd). The lowest vibration that adds 0.1 or more is at 95 cm⁻¹ (82% Nd and 14% O), and adds 0.13. The polar vibrations' mean frequency, weighted by what each adds and taken over inverse squares, is 190 cm⁻¹.", "Optical vibrations at Γ, without the longitudinal shift, run from 90 to 1132 cm⁻¹, and number 69. The lowest one's kinetic energy is 73% Nd and 23% O, and the highest one's 58% O and 42% P. With the field that a long polar wave brings, the highest frequency in any direction is 1211 cm⁻¹."]}, "run_times": {"this_calculation": ["Our DFT code, HSEsol DFPT Γ-point phonons with their ground state (24 atoms, 12 k-points): 20 min on 16 vCPUs (AMD EPYC).", "Our DFT code, r²SCAN DFPT Γ-point phonons with their ground state, 2 runs (24 atoms): 4.2 min (36 k-points) and 5.1 min (12 k-points) on 16 vCPUs (AMD EPYC).", "Our DFT code, HSEsol single point (24 atoms, 12 k-points): 85 s on 16 vCPUs (Intel Xeon).", "Our DFT code, HSEsol DFPT permittivity and Born charges with their ground state (24 atoms, 12 k-points): 5.8 min on 16 vCPUs (Intel Xeon).", "Together these used 9.6 vCPU-hours."]}}